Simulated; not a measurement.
{"capacitor": "A film of wurtzite Al₀.₆₇Sc₀.₃₃N (0001), 8 cation planes thick, at the polar bulk's lattice, between Pt(111) electrodes, with 1/3 N removed for each outermost cation at the top face", "model": "It's a periodic stack at 0 K, which starts as one domain with abrupt, coherent interfaces, though the search may move their outermost anions. One slab of the electrode joins the film's top to the next image's bottom, which shorts the capacitor. The cell's area is 27.6 Å², each plane has 3 of the film's cations, and the electrodes are strained onto it. The alloy is one ordered arrangement, with the same composition in every layer, and its rarer cations in zigzag chains of neighbours across the film, so its gap can differ from a random alloy's. Unless a change is named, the film starts stoichiometric, in whole bilayers. Polarisation is counted from the flat, layered form's, so it points to the metal-polar face.", "method": "Plane-wave PAW DFT in VASP 6.6.1 at 520 eV, with 6 irreducible k-points, Gaussian smearing of 0.15 eV and no spin. For each face the learned potential PET-MAD proposed structures, from a basin-hopping search of the registry and the outermost atoms' places, at one orientation of the electrode. Where it found several low ones, they were ranked by three DFT steps each, in a film of 6 cation planes whose middle was held as in the bulk. The whole stack's atoms and its third cell vector were then relaxed in r²SCAN+rVV10, with PET-MAD proposing the steps. Every other method is a single point on that structure. A barrier is the distance from the Fermi level to the film's band edge, extrapolated to its outermost cations along the straight line of the electrostatic potential at its middle's atoms, whose slope is the field. In a polar (001) fluorite that line is fitted with a tail from each face, which falls to 31% a plane, so its field is the one that the middle would have without the faces' distortions. r²SCAN+rVV10's edges are those of a crystal that repeats the film's middle, on a Γ-centred mesh and without spin–orbit coupling. Each other method's edges are those, moved by its difference from r²SCAN+rVV10 in the bulk. r²SCAN+rVV10, PBEsol, LDA and RPBE, whose gaps are too small, are each self-consistent in the whole stack, as is TASK, whose gap is wider. The values with HSE06's edges keep r²SCAN+rVV10's potential and Fermi level in the stack. The polarisation is the Berry phase of the crystal that repeats the middle, and the displacement field adds the electrons' response to the film's field, by PBEsol's optical permittivity. A layer's offset is null where it lacks a fifth or more of the bulk's anions. A contact is a pair within 1.2 times the sum of its covalent radii, and isn't a bond where anions lie between two metals.", "known_errors": "These ideal interfaces miss our marks against measured ones, which are rough, oxidised and full of defects. Our 52 barriers with HSE06's edges are a mean of 0.6 eV (28%) off, counting three that we couldn't calculate as wholly wrong, and their changes between electrodes 0.47 eV (94%), with 71% of signs right. In GaN the Fermi level always came out too near the valence band, by up to 1.2 eV. In our own tests, HSE06 in the whole stack differed from its edges alone by a mean of 0.15 eV, and by up to 0.7 (25%). An electrode twice as thick moved two stacks' barriers by up to 0.07 eV (3%), and Quantum ESPRESSO matched VASP's PBEsol barriers to a mean of 0.01 eV (under 1%). The barriers' changes on switching also miss our mark. Eight are a mean of 0.7 eV (130%) from measured ones, which is worse than guessing no change. SrRuO₃'s screening length on BaTiO₃ is 2.1 and 3.4 times two measured ones. An electrode twice as thick moved two stacks' changes by 0.05 eV (14 and 10%). The four built-in voltages that we checked against measurements were a mean of 1.3 V (about 190%) off, and two had the wrong sign. These energies have no measured values to be checked against. Faces of nearly the same energy can have very different barriers, and the search can miss a lower one. Between HfO₂, Hf₀.₅Zr₀.₅O₂ and ZrO₂ on one electrode, beyond the usual shift between those films, 30% of the barriers differed by over 0.25 eV (14% of their mean), and the worst by 2.5 eV, which can reverse the change on switching. So such a difference may come from the face that was found, and not from the film or electrode.", "doubts": ["Some of these results are doubtful; see the notes after them."], "the_film's_bulk": {"lattice": "stress-free", "atoms_in_its_cell": 12, "that_cell's_r²SCAN+rVV10_edges_A": [5.636, 5.657, 4.96], "angles_deg": [90.0, 90.0, 119.9], "gaps_eV": {"r²SCAN+rVV10": 3.28, "PBEsol": 2.8, "LDA": 2.75, "RPBE": 2.94, "TASK": 3.93, "HSE06": 4.2}, "the_polar_phase's_r²SCAN+rVV10_polarisation_across_the_film_uC_per_cm2": 106.3, "its_PBEsol_optical_permittivity": 5.7}, "the_electrodes": {"crystal": "fcc Pt", "face": "Pt(111)", "r²SCAN+rVV10_bulk_a_b_c_A": [3.935, 3.935, 3.935], "principal_strains_to_fit_the_film_percent": [1.8, 1.3], "atomic_planes": 5, "atoms_in_its_first_plane": {"Pt": 4}}, "on_switching": {"about": "Each polarity has its own lowest interfaces, so these include any change in their bonding or registry, which a real electrode may not follow. The effective screening length is ε₀ times the barrier's change over the displacement field's, and is negative where that bonding outweighs the imperfect screening.", "the_bottom_electrode": {"electron_barrier_with_the_polarisation_pointing_away_less_towards_it_eV": {"r²SCAN+rVV10": -0.58, "PBEsol": -0.55, "LDA": -0.52, "RPBE": -0.55, "TASK": -0.61, "the_methods_agree_in_sign": "yes", "PBEsol_on_a_finer_k-mesh": -0.53, "r²SCAN+rVV10_with_spin": -0.58}, "r²SCAN+rVV10_effective_screening_length_A": -0.025}, "the_top_electrode": {"electron_barrier_with_the_polarisation_pointing_away_less_towards_it_eV": {"r²SCAN+rVV10": 1.31, "PBEsol": 1.21, "LDA": 1.24, "RPBE": 1.26, "TASK": 1.45, "the_methods_agree_in_sign": "yes", "PBEsol_on_a_finer_k-mesh": 1.21, "r²SCAN+rVV10_with_spin": 1.31}, "r²SCAN+rVV10_effective_screening_length_A": 0.057}, "built-in_voltage_as_the_top's_electron_barrier_less_the_bottom's_interpolated_to_no_displacement_field_V": {"r²SCAN+rVV10": -0.99, "PBEsol": -0.91, "LDA": -0.92, "RPBE": -0.92, "TASK": -1.13, "the_methods_agree_in_sign": "yes"}, "mean_of_the_two_electron_barriers_upwards_less_downwards_eV": {"r²SCAN+rVV10": -0.95, "PBEsol": -0.88, "LDA": -0.88, "RPBE": -0.9, "TASK": -1.03, "the_methods_agree_in_sign": "yes"}, "energy_polarised_upwards_less_downwards_J_per_m2": {"r²SCAN+rVV10": 0.58, "PBEsol": 0.49, "LDA": 0.43, "RPBE": 0.62, "the_methods_agree_in_sign": "yes", "PBEsol_on_a_finer_k-mesh": 0.5, "r²SCAN+rVV10_with_spin": 0.59}, "r²SCAN+rVV10_voltage_on_the_top_electrode_that_would_make_both_equally_stable_to_first_order_V": -0.29}, "what_the_change_does": {"about": "These are against the same capacitor with no change. The changed face was searched afresh, so they include any change in its reconstruction or registry, which can outweigh a small change's own effect. The N goes to N₂ at 0 K, with no zero-point energy or correction of the molecule's binding.", "without_the_change": "It stays polar, with 102% of the bulk's polarisation across its middle.", "polarised_upwards": {"outcome": "It stays polar, with 91% of the bulk's polarisation across its middle.", "shift_of_the_top's_electron_barrier_eV": {"r²SCAN+rVV10": -1.9, "PBEsol": -1.75, "LDA": -1.76, "RPBE": -1.79, "TASK": -2.12, "the_methods_agree_in_sign": "yes"}, "energy_of_the_change_eV_for_each_atom_removed": {"r²SCAN+rVV10": 2.31, "PBEsol": 1.93, "LDA": 2.17, "RPBE": 1.68, "the_methods_agree_in_sign": "yes", "PBEsol_on_a_finer_k-mesh": 1.95, "r²SCAN+rVV10_with_spin": 2.32}}, "polarised_downwards": {"outcome": "It stays polar, with 103% of the bulk's polarisation across its middle.", "shift_of_the_top's_electron_barrier_eV": {"r²SCAN+rVV10": -0.24, "PBEsol": -0.21, "LDA": -0.21, "RPBE": -0.2, "TASK": -0.3, "the_methods_agree_in_sign": "yes"}, "energy_of_the_change_eV_for_each_atom_removed": {"r²SCAN+rVV10": 1.3, "PBEsol": 1.09, "LDA": 1.43, "RPBE": 0.61, "the_methods_agree_in_sign": "yes", "PBEsol_on_a_finer_k-mesh": 1.09, "r²SCAN+rVV10_with_spin": 1.31}}}, "polarised_upwards": {"outcome": "It stays polar, with 91% of the bulk's polarisation across its middle.", "between_the_outermost_cation_planes_A": 17.82, "barriers_at_the_bottom_and_top_eV": {"HSE06's edges on r²SCAN+rVV10's line-up": {"for_electrons": [1.99, 0.66], "for_holes": [1.87, 3.19]}, "r²SCAN+rVV10": {"for_electrons": [1.65, 0.32], "for_holes": [1.29, 2.62]}, "PBEsol": {"for_electrons": [1.34, 0.13], "for_holes": [1.11, 2.32]}, "LDA": {"for_electrons": [1.31, 0.06], "for_holes": [1.09, 2.34]}, "RPBE": {"for_electrons": [1.44, 0.19], "for_holes": [1.16, 2.4]}, "TASK": {"for_electrons": [2.12, 0.61], "for_holes": [1.46, 2.97]}, "PBEsol_on_a_finer_k-mesh": {"for_electrons": [1.35, 0.13], "for_holes": [1.11, 2.32]}}, "upward_field_in_the_film_MV_per_cm": {"r²SCAN+rVV10": -7.4, "PBEsol": -6.8, "LDA": -7.0, "RPBE": -7.0, "TASK": -8.5}, "r²SCAN+rVV10_in_the_middle": {"upward_polarisation_of_its_structure_at_no_field_uC_per_cm2": 97.0, "upward_displacement_field_uC_per_cm2": 93.3, "strain_across_the_film_percent": -0.6}, "r²SCAN+rVV10_cation_planes_from_the_bottom": {"height_A": [0.0, 2.48, 4.94, 7.4, 9.86, 12.34, 14.76, 17.82], "cations'_offset_above_their_layer's_anions_A": [0.39, 0.46, 0.45, 0.45, 0.46, 0.46, 0.45, null], "that_offset_in_the_bulk_A": [0.5, 0.5, 0.5, 0.5, 0.5, 0.5, 0.5, 0.5], "states_at_the_Fermi_level_per_eV_and_cation": [0.022, 0.0051, 0.00052, 0.00014, 0.00012, 0.00048, 0.003, 0.039], "cations'_mean_Bader_charge_e": [2.23, 2.23, 2.23, 2.23, 2.23, 2.22, 2.23, 2.07]}, "r²SCAN+rVV10_interfaces": {"bottom": {"outermost_cations_to_the_electrode's_first_plane_A": 2.55, "that_plane's_buckling_A": 0.41, "outermost_non-metals'_heights_beyond_those_cations_A": {"N": [0.24, 0.47, 0.47]}, "contacts_from_the_film_to_the_electrode": [{"pair": "N–Pt", "per_nm2": 10.9, "shortest_and_mean_A": [2.1, 2.14]}, {"pair": "Sc–Pt", "per_nm2": 14.5, "shortest_and_mean_A": [2.64, 3.29]}, {"pair": "Al–Pt", "per_nm2": 21.7, "shortest_and_mean_A": [2.99, 3.03]}], "Bader_charge_of_the_electrode's_nearer_half_e_per_nm2": 0.39, "outermost_non-metals'_mean_Bader_charges_e": {"N": -1.84}, "search": "PET-MAD relaxed 192 structures, and DFT tried 4. In J/m² over the chosen one they had 0.00, 0.01, 0.24, 0.23 in r²SCAN+rVV10, roughly, and 0.00, 0.07, 0.19, 0.21 on PET-MAD."}, "top": {"outermost_cations_to_the_electrode's_first_plane_A": 1.99, "that_plane's_buckling_A": 0.42, "outermost_non-metals'_heights_beyond_those_cations_A": {"N": [-1.07, -1.03]}, "contacts_from_the_film_to_the_electrode": [{"pair": "Al–Pt", "per_nm2": 21.7, "shortest_and_mean_A": [2.41, 2.58]}, {"pair": "Sc–Pt", "per_nm2": 14.5, "shortest_and_mean_A": [2.6, 2.83]}], "Bader_charge_of_the_electrode's_nearer_half_e_per_nm2": -10.72, "outermost_non-metals'_mean_Bader_charges_e": {"N": -2.28}, "search": "PET-MAD relaxed 192 structures, and DFT tried 3. In J/m² over the chosen one they had 0.00, 0.02, 0.05 in r²SCAN+rVV10, roughly, and 0.00, 0.11, 0.12 on PET-MAD."}}, "r²SCAN+rVV10_structure": {"formula": "N23Sc8Al16Pt20", "cell_A": [[5.636, 0.0, 0.0], [-2.818, 4.905, 0.0], [1.624, -2.207, 31.467]], "atoms_x_y_z_A": "Pt 2.84 3.26 -4.85; Pt 4.14 0.83 -4.84; Pt 1.40 0.91 -4.81; Pt -0.03 3.31 -4.77; Pt 5.61 0.01 -2.81; Pt -1.32 2.34 -2.49; Pt 1.49 2.59 -2.49; Pt 2.63 0.00 -2.40; N -1.05 1.87 -0.47; N 1.77 3.08 -0.47; N 2.11 0.02 -0.24; Sc 5.60 0.02 -0.17; Al 0.03 3.25 0.09; Al 2.85 1.70 0.09; N 0.11 3.14 1.98; N 2.93 1.81 1.98; N 5.51 0.02 2.13; Sc 1.96 0.02 2.40; Al -0.93 1.69 2.53; Al 1.89 3.26 2.53; N -1.00 1.80 4.42; N 1.82 3.15 4.42; N 2.05 0.02 4.62; Sc 5.60 0.02 4.87; Al 0.04 3.25 4.98; Al 2.86 1.70 4.98; N 0.11 3.14 6.88; N 2.93 1.80 6.88; N 5.52 0.02 7.07; Sc 1.97 0.02 7.32; Al -0.93 1.70 7.43; Al 1.89 3.25 7.43; N -1.00 1.79 9.32; N 1.82 3.15 9.33; N 2.04 0.02 9.56; Sc 5.59 0.02 9.81; Al 0.04 3.24 9.89; Al 2.86 1.71 9.89; N 0.13 3.12 11.77; N 2.95 1.83 11.77; N 5.51 0.02 12.12; Sc 2.03 0.02 12.22; Al -0.94 1.75 12.40; Al 1.87 3.21 12.40; N 1.79 3.13 14.28; N -1.02 1.82 14.29; N 2.06 0.02 14.37; Sc 5.62 0.02 14.45; Al 2.83 1.69 14.91; Al 0.02 3.26 14.93; N 2.88 1.84 16.75; N 0.09 3.15 16.80; Al -1.31 2.42 17.80; Sc 2.68 0.08 17.82; Al 1.57 2.66 17.86; Pt 3.07 3.66 19.57; Pt 4.40 1.07 19.80; Pt 1.54 1.18 19.89; Pt 0.20 3.54 19.99; Pt 0.19 0.28 22.15; Pt -1.23 2.75 22.15; Pt 3.02 0.32 22.18; Pt 1.64 2.77 22.19; Pt 1.60 4.37 24.41; Pt -1.22 4.38 24.42; Pt 3.01 1.92 24.42; Pt 0.19 1.92 24.42"}}, "polarised_downwards": {"outcome": "It stays polar, with 103% of the bulk's polarisation across its middle.", "between_the_outermost_cation_planes_A": 17.47, "barriers_at_the_bottom_and_top_eV": {"HSE06's edges on r²SCAN+rVV10's line-up": {"for_electrons": [2.57, 1.97], "for_holes": [1.71, 2.31]}, "r²SCAN+rVV10": {"for_electrons": [2.23, 1.63], "for_holes": [1.14, 1.73]}, "PBEsol": {"for_electrons": [1.89, 1.34], "for_holes": [0.99, 1.53]}, "LDA": {"for_electrons": [1.84, 1.31], "for_holes": [0.99, 1.52]}, "RPBE": {"for_electrons": [1.99, 1.45], "for_holes": [1.03, 1.57]}, "TASK": {"for_electrons": [2.73, 2.06], "for_holes": [1.28, 1.95]}, "PBEsol_on_a_finer_k-mesh": {"for_electrons": [1.87, 1.34], "for_holes": [1.0, 1.53]}, "r²SCAN+rVV10_with_spin": {"for_electrons": [2.22, 1.63], "for_holes": [1.14, 1.73]}}, "upward_field_in_the_film_MV_per_cm": {"r²SCAN+rVV10": -3.4, "PBEsol": -3.1, "LDA": -3.0, "RPBE": -3.1, "TASK": -3.8}, "r²SCAN+rVV10_in_the_middle": {"upward_polarisation_of_its_structure_at_no_field_uC_per_cm2": -109.7, "upward_displacement_field_uC_per_cm2": -111.4, "strain_across_the_film_percent": 0.5}, "r²SCAN+rVV10_cation_planes_from_the_bottom": {"height_A": [0.0, 2.54, 5.03, 7.51, 10.0, 12.5, 14.99, 17.47], "cations'_offset_above_their_layer's_anions_A": [-0.57, -0.52, -0.52, -0.52, -0.53, -0.52, -0.51, null], "that_offset_in_the_bulk_A": [-0.5, -0.5, -0.5, -0.5, -0.5, -0.5, -0.5, -0.5], "states_at_the_Fermi_level_per_eV_and_cation": [0.018, 0.01, 0.00077, 0.00034, 0.00011, 0.00053, 0.0045, 0.028], "cations'_mean_Bader_charge_e": [2.18, 2.23, 2.23, 2.23, 2.22, 2.23, 2.23, 2.16]}, "r²SCAN+rVV10_interfaces": {"bottom": {"outermost_cations_to_the_electrode's_first_plane_A": 2.41, "that_plane's_buckling_A": 0.08, "outermost_non-metals'_heights_beyond_those_cations_A": {"N": [-0.62, -0.62, -0.48]}, "contacts_from_the_film_to_the_electrode": [{"pair": "Al–Pt", "per_nm2": 10.9, "shortest_and_mean_A": [2.52, 2.71]}, {"pair": "Sc–Pt", "per_nm2": 14.5, "shortest_and_mean_A": [2.7, 3.13]}], "Bader_charge_of_the_electrode's_nearer_half_e_per_nm2": -5.35, "outermost_non-metals'_mean_Bader_charges_e": {"N": -2.18}, "search": "PET-MAD relaxed 192 structures, and DFT tried 4. In J/m² over the chosen one they had 0.00, 0.02, 0.01, 0.26 in r²SCAN+rVV10, roughly, and 0.00, 0.01, 0.03, 0.30 on PET-MAD."}, "top": {"outermost_cations_to_the_electrode's_first_plane_A": 2.28, "that_plane's_buckling_A": 0.83, "outermost_non-metals'_heights_beyond_those_cations_A": {"N": [0.09, 0.37]}, "contacts_from_the_film_to_the_electrode": [{"pair": "N–Pt", "per_nm2": 7.2, "shortest_and_mean_A": [2.1, 2.15]}, {"pair": "Al–Pt", "per_nm2": 21.7, "shortest_and_mean_A": [2.5, 2.75]}, {"pair": "Sc–Pt", "per_nm2": 21.7, "shortest_and_mean_A": [2.58, 3.31]}], "Bader_charge_of_the_electrode's_nearer_half_e_per_nm2": -4.89, "outermost_non-metals'_mean_Bader_charges_e": {"N": -1.85}, "search": "PET-MAD relaxed 192 structures, and DFT tried 4. In J/m² over the chosen one they had 0.00, 0.14, 0.07, 0.09 in r²SCAN+rVV10, roughly, and 0.00, 0.09, 0.12, 0.30 on PET-MAD."}}, "r²SCAN+rVV10_structure": {"formula": "Sc8N23Al16Pt20", "cell_A": [[5.636, 0.0, 0.0], [-2.818, 4.905, 0.0], [-2.395, 1.761, 31.273]], "atoms_x_y_z_A": "Pt -0.28 1.38 -6.98; Pt -1.71 3.84 -6.96; Pt 1.13 3.84 -6.94; Pt 2.53 1.40 -6.91; Pt 1.11 0.60 -4.72; Pt -0.28 3.04 -4.72; Pt 2.54 3.06 -4.70; Pt 3.95 0.59 -4.69; Pt -0.30 4.68 -2.47; Pt 1.12 2.21 -2.41; Pt 2.54 4.67 -2.39; Pt 3.95 2.24 -2.39; Sc 0.83 4.85 -0.02; Al 3.72 3.18 0.00; Al 0.90 1.61 0.02; N -2.71 4.84 0.48; N 2.69 1.72 0.62; N -0.13 3.08 0.62; Al 2.75 1.61 2.51; Al -0.07 3.18 2.51; Sc 2.81 4.84 2.61; N 0.73 4.85 2.97; N 3.79 3.06 3.11; N 0.97 1.73 3.11; Al 3.72 3.16 4.99; Al 0.90 1.62 4.99; Sc 0.81 4.85 5.10; N -2.72 4.85 5.41; N 2.67 1.73 5.61; N -0.15 3.06 5.61; Al 2.75 1.63 7.49; Al -0.07 3.16 7.49; Sc 2.84 4.84 7.56; N 0.74 4.84 7.89; N 0.97 1.72 8.10; N 3.79 3.06 8.11; Al 0.89 1.62 9.98; Al 3.71 3.16 9.99; Sc 0.81 4.84 10.04; N -2.74 4.84 10.40; N 2.67 1.71 10.59; N -0.14 3.07 10.59; Al 2.74 1.61 12.47; Al -0.07 3.17 12.47; Sc 2.81 4.85 12.56; N 0.73 4.84 12.93; N 3.78 3.07 13.04; N 0.97 1.72 13.09; Al 3.70 3.17 14.90; Al 0.89 1.60 14.97; Sc 0.82 4.83 15.11; N -2.71 4.83 15.38; N -0.20 3.02 15.56; N 2.69 1.76 15.57; Al -0.02 3.09 17.42; Al 2.80 1.53 17.43; Sc 2.85 4.77 17.57; N 0.75 4.76 17.57; N 1.02 1.66 17.85; Pt 4.04 2.64 19.31; Pt 0.19 4.84 19.70; Pt 1.33 2.25 19.84; Pt 2.84 4.86 20.15; Pt 2.95 1.52 22.01; Pt -1.24 3.96 22.05; Pt 1.48 3.90 22.14; Pt 0.07 1.57 22.18"}}, "notes_on_the_results": {"doubts": ["With the film polarised upwards, in PBEsol, LDA and RPBE a band edge at a face is within 0.3 eV of the Fermi level or past it, which may pin those methods there."]}, "run_times": ["r²SCAN+rVV10 relaxation of the film's bulk crystal in VASP (12 atoms): 1,844 s on 32 vCPUs (AMD EPYC).", "r²SCAN+rVV10, PBEsol, LDA, RPBE, TASK band edges of the film's bulk crystal in VASP (12 atoms): 82 s on 32 vCPUs (Intel Xeon).", "HSE06 band edges of the film's bulk crystal in VASP (12 atoms): 927 s on 32 vCPUs (AMD EPYC).", "r²SCAN+rVV10 Berry phases and PBEsol optical permittivity of the film's bulk crystal in VASP (12 atoms): 672 s on 32 vCPUs (AMD EPYC).", "r²SCAN+rVV10 relaxation of an electrode's bulk crystal in VASP (4 atoms): 309 s on 16 vCPUs (AMD EPYC).", "r²SCAN+rVV10 relaxation and single points of a molecule in VASP (2 atoms): 178 s on 16 vCPUs (AMD EPYC).", "search for an interface's structure with the learned potential PET-MAD, 4 runs (43 to 44 atoms): 231 to 489 s each on 32 vCPUs (AMD EPYC, Intel Xeon).", "first relaxation of a capacitor with the learned potential PET-MAD, 17 runs (55 to 68 atoms): 12 to 23 s each on 8 vCPUs (AMD EPYC, Intel Xeon).", "r²SCAN+rVV10 relaxation of a capacitor in VASP, with steps from PET-MAD, 17 runs (55 to 68 atoms): 666 to 1,507 s each on 32 vCPUs (AMD EPYC, Intel Xeon).", "r²SCAN+rVV10 single point of a capacitor in VASP, with Bader charges by critic2, 3 runs (67 to 68 atoms): 355 to 491 s each on 32 vCPUs (AMD EPYC).", "PBEsol, LDA, RPBE single points of a capacitor in VASP, 3 runs (67 to 68 atoms): 347 to 465 s each on 32 vCPUs (AMD EPYC).", "PBEsol single point of a capacitor in VASP, 3 runs (67 to 68 atoms): 444 to 641 s each on 32 vCPUs (AMD EPYC).", "r²SCAN+rVV10 single point of a capacitor with spin in VASP, 3 runs (67 to 68 atoms): 1,112 to 1,161 s each on 32 vCPUs (AMD EPYC).", "TASK single point of a capacitor in VASP, 3 runs (67 to 68 atoms): 407 to 416 s each on 32 vCPUs (AMD EPYC, Intel Xeon).", "r²SCAN+rVV10 band edges and Berry phase of a crystal that repeats the film's middle in VASP, 3 runs (12 atoms): 74 to 129 s each on 32 vCPUs (AMD EPYC)."]}